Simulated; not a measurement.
{"formula": "TiPtCuAl", "space_group": "F-43m", "property": "relaxed structure and formation energy", "method": {"name": "r²SCAN", "program": "dft", "known_error": "On alloys and other crystals with few anions or none in our tests, it missed measured formation enthalpies by 0.05 eV per atom and volumes by 1.5% on average. Its competing phases and elements may have used any of our builds. Put on one zero, their energies agreed within 0.13 meV per atom in nine of ten, but about one magnetic run in fifty ended in another state."}, "notes": ["A learned potential took the relaxation's first steps, and DFT finished it. No distortion of lower symmetry was looked for, except any that an order of spins or orbitals brings, so the crystal may be unstable against one.", "The values with spin–orbit coupling rest on a further run, with no atom moved. All the others leave it out.", "The hull is built from a list of measured and predicted phases of these elements, in the same method. Most of those were relaxed by a learned potential and then loosely by DFT, which in a few left the potential's cell as it was.", "In our tests the cohesive energies of 22 transition metals missed by 0.4 eV per atom on average, and a compound carries its elements' errors in proportion.", "The states at the Fermi level are averaged over about 0.1 eV.", "The formation energy is relative to ω-Ti (lower in r²SCAN than its usual form), fcc Pt, fcc Cu and fcc Al.", "Our list of phases has no other structure of this formula, so none was compared."], "values": {"formation_energy_eV_per_atom": -0.77, "energy_above_hull_meV_per_atom": 0, "cohesive_energy_eV_per_atom": 5.23, "band_gap_eV": 0.0, "states_at_fermi_level_per_eV_per_atom": 0.33, "unenhanced_sommerfeld_coefficient_mJ_per_K2_per_mol_of_atoms": 0.77, "density_g_per_cm3": 9.7, "volume_Å3_per_atom": 14.28, "magnetic_order": "none", "formation_energy_with_spin_orbit_eV_per_atom": -0.767, "band_gap_with_spin_orbit_eV": 0.0, "states_at_fermi_level_with_spin_orbit_per_eV_per_atom": 0.32, "dimensions_of_bonding": 3, "is_polar": false, "nearest_neighbours_Å": {"Pt–Al": 2.65, "Ti–Cu": 2.65, "Ti–Pt": 2.65}, "neighbours": {"Ti": "4 Pt at 2.65 Å, 4 Cu at 2.65 Å and 6 Al at 3.06 Å", "Pt": "4 Ti at 2.65 Å, 4 Al at 2.65 Å and 6 Cu at 3.06 Å", "Cu": "4 Ti at 2.65 Å, 4 Al at 2.65 Å and 6 Pt at 3.06 Å", "Al": "4 Pt at 2.65 Å, 4 Cu at 2.65 Å and 6 Ti at 3.06 Å"}, "lowest_mixture_of_other_formulas": [{"formula": "TiPtAl", "space_group": "P-62c", "share_of_atoms": 0.75, "formation_energy_eV_per_atom": -0.994, "structure_is_by_analogy": true}, {"formula": "Cu", "share_of_atoms": 0.25}], "energy_above_that_mixture_meV_per_atom": -25}, "structure": {"cell": {"a": 6.113}, "sites": [["Ti", "4a", 0, 0, 0], ["Pt", "4c", 0.25, 0.25, 0.25], ["Cu", "4d", 0.75, 0.75, 0.75], ["Al", "4b", 0.5, 0.5, 0.5]], "relaxed_in": "r²SCAN", "before_relaxation": {"source": "a calculated one from the Open Quantum Materials Database", "space_group": "F-43m", "cell": {"a": 6.143}, "sites": [["Ti", "4a", 0, 0, 0], ["Pt", "4c", 0.25, 0.25, 0.25], ["Cu", "4d", 0.75, 0.75, 0.75], ["Al", "4b", 0.5, 0.5, 0.5]]}}, "notes_on_the_results": {"notes": ["The relaxed crystal is itself among the listed phases, one from OQMD.", "No lower state came from starting with parallel or opposed spins."]}, "run_times": {"relaxation_and_ground_state": ["The learned potential PET-MAD, first guess at the structure, which DFT may not use (4 atoms): 14 s on 4 vCPUs (Intel Xeon).", "r²SCAN single point, 7 runs: from 6 s (4 atoms, 8×8×8 k-mesh, light settings) to 18 s (8 atoms, 256 k-points, spin-polarised, light settings) on 4 vCPUs (AMD EPYC), summing to 74 s.", "r²SCAN relaxation, 2 runs (4 atoms): 9 s (9×9×9 k-mesh, 5 steps) and 17 s (15×15×15 k-mesh, 4 steps) on 4 vCPUs (AMD EPYC).", "r²SCAN single point with band energies (4 atoms, 9×9×9 k-mesh, bands at 132 k-points): 9 s on 4 vCPUs (AMD EPYC).", "r²SCAN single point with density of states (4 atoms, 13×13×13 k-mesh): 13 s on 4 vCPUs (AMD EPYC).", "r²SCAN+SOC single point with density of states (4 atoms, 13×13×13 k-mesh): 11 s on 16 vCPUs (AMD EPYC).", "Together these used 12 vCPU-minutes."]}}